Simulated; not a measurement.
{"film": "amorphous In–Ga–Zn oxide (In:Ga:Zn = 1:3:6)", "defect": "one added O", "series": "Added O atoms in amorphous In–Ga–Zn oxide (In:Ga:Zn = 1:3:6), from site to site", "method": "Plane-wave PAW DFT in our DFT code, at the one k-point (¼, ¼, ¼) and at the film's own fixed lattice. r²SCAN found the structures, with the middle of a smooth cutoff at 330 eV in the searches and then at 540 eV. HSE06, DD-PBE0 and HISS are single points at those structures, at 510 eV. DD-PBE0 has 1/ε∞ = 0.288 of exact exchange, by the film's calculated ε∞, and HISS is a double range-separated hybrid. An even number of electrons was relaxed without spin, and then tested for a lower magnetic state in r²SCAN, but in the hybrids only at a peroxide's saddles with a narrow gap. \"HSE06, relaxed\" is no single point, but has each structure converged again in HSE06. At each charge DFT relaxed starting structures about the site. Where a first round of those gave a form of the wanted sort, with an even number of electrons, a learned potential proposed more. The lowest form of that sort was taken, which needn't be the lowest in the cell. Where hops were searched, it then settled, step by step, into any lower minimum that it reaches with its charge kept, either over less than 0.2 eV or, if that minimum is no hop away, by a way no higher than its lowest hop. The film wasn't annealed about it. At −2 the added O is an oxide ion like the rest, and is taken to be the one that is left over when all O are matched to the perfect film's sites by the least movement. At 0 two O are bonded, as a peroxide. The first starts lay within about 3.5 Å of the chosen O, and were followed wherever they relaxed to. The charge −1, which has one hole within 4.2 Å of the added O, was searched from their forms. A single hole counts as trapped if two atoms have at least 0.45 of its spin in r²SCAN, by Hirshfeld's moments. r²SCAN tends to spread a hole, and to distort the film too little about it. It may find none where a hybrid would, and the hybrids' single points may bind one too weakly. That, or a missed form, would make the correlation energy U too low. So a hole was also relaxed in HSE06 directly, with the metals pushed back from one O near the defect, and the spin set there. It began from r²SCAN's lowest minimum, or from the form with no hole, and r²SCAN's starts may include its result. In \"HSE06, relaxed\", levels and comparisons between sites take the lower of the two forms, unless that hole went over 4.2 Å away. Where it's over 0.1 eV the lower, those comparisons leave out the other methods' values that involve this charge, as a film's means always do. They leave out those values in every method where HSE06's hole didn't stay at the defect, and r²SCAN's lies over 0.2 eV above one that spread or went elsewhere. A formation energy has the Fermi level at the same method's conduction edge, counts O from ½O₂ at rest, and has Kumagai and Oba's correction for a charge's images. A level (q/q′) is the Fermi level at which those charges' lowest forms tie. Unless they say otherwise, levels are counted from the same method's conduction edge in the perfect cell, with its atoms at rest, so a positive one is in the band. The valence edge is that cell's highest filled level, and a level under it means that the holes would rather be in the band. Two charges' forms may lie at different places, and what is calculated from both then includes the energy of that move. The edges are from a 2×2×2 mesh through Γ. Electrons that spread over more than a quarter of the atoms are the band's, and give no value. Atoms' charges and spins, lengths and harmonic wavenumbers are r²SCAN's, the last with all but the defect's own atoms held. A free energy adds the ideal gases, those atoms' modes and an O₂'s spin states, less the chosen O's three modes for each O of the film that those atoms include or replace, and no other change in the film's vibrations or edges. To see whether the glass itself had relaxed, each of r²SCAN's forms was undone and relaxed, which can miss a gain. A form one hop away wasn't, and may include one. It's the end of a hop that was recorded, and others may end lower. In, Ga and Zn count as bonded to O, F or N within 2.65, 2.35 and 2.5 Å, and to Cl within 0.35 more. Two anions are bonded within 2.1 Å, or 2.3 with Cl. A metal's count of O leaves out an added O₂. Its bond to O is broken or made if it passes that length by 0.15 Å on both sides. Coordinates are in Å from the middle of the defect's anions, or from the O that has most of a lone hole, as are a form's distances to the chosen site and to other forms. The film's change leaves out any atom that is added or taken out, with its bonds.", "film's_making": "The film is modelled by 8 cubic, periodic and stoichiometric cells of 154 atoms, with no surface and no hydrogen of their own. A learned potential cooled each from a melt, at 10 K/ps from 1,900 to 700 K, at no pressure. r²SCAN relaxed the cells to zero pressure, though a cube keeps a shear stress of about 1 GPa, and aged them: it put a vacancy (neutral, and +2) or a proton at each O, or a hydride beside each metal atom, relaxed, undid that and relaxed again, and kept any form that was over 0.04 eV lower with no O–O or metal–metal bond. A wider search can still find lower ones. A sputtered or ALD film isn't made so, and its structure may differ.", "known_errors": "At 30 sites of ten such defects in three compositions, r²SCAN's search was repeated with up to twice the starts and other random shakes. Of their 55 forms, 51 kept their energy within 0.05 eV. The other four differed by 0.3 to 0.5 eV (20 to 35% of r²SCAN's mean gap), two each way, so a search can miss a lower form. In cells four times as large, relaxed again in r²SCAN at the lower cutoff and with no new search, 55 formation energies moved by 0.13 eV, and 39 levels by 0.12 (root mean squares; both about 9% of that gap). Those of charged added O, of two holes and of two trapped electrons moved by up to 0.5. At the same structures, 16 r²SCAN levels differed in VASP by 0.04 eV, and 47 formation energies by 0.08 (root mean squares; 3 and 6% of that gap). From each method's conduction edge, 27 two-electron levels of added O, and of N, F or Cl in an O's place, lay on average 0.60 eV higher in r²SCAN than in the RPA with G₀W₀'s edge, and 0.42 higher in HSE06 (20 and 14% of G₀W₀'s gap). DD-PBE0's and HISS's differed from the RPA's by 2 and 4% of it (root mean squares).", "lab_check": "No energy or level of this defect in an amorphous film was compared with a measurement, so those and their trends with composition are unchecked. We found no sound measured energy of a peroxide of In, Ga or Zn. In crystals, the enthalpies of making Li₂O₂, SrO₂ and BaO₂ from their metals' oxides and O₂ were compared with measured ones, at 298 K and with r²SCAN's harmonic modes. HSE06's were too high by 0.29 eV for each added O (a root mean square; 49% of their size), which misses our bar of 0.2 eV, DD-PBE0's by 49%, HISS's by 41% and r²SCAN's by 27%. HSE06's changes between metals were off by 17% of the measured changes, within our bar of 50%. HSE06's gap of amorphous InGaZnO₄ is 21% under measured ones, and DD-PBE0's and HISS's are 8 to 9% over.", "cell": {"atoms": "In7 Ga21 Zn42 O84", "side_Å": 12.59, "film's_density_g/cm³": 5.44}, "site": "cell 7, site 73, an O that was chosen at random, apart from its cell's others", "cell's_gap_eV": {"r²SCAN": 1.67, "HSE06": 2.87, "DD-PBE0": 3.94, "HISS": 3.77, "HSE06, relaxed": 2.91}, "calculated_static_permittivity_in_the_correction": 11.7, "charges": [{"charge": "0", "starting_structures": "45", "it_is": "a peroxide ion", "bonds": ["O–O at 1.480 Å"], "its_anions": [{"atom": "O", "its_metals_(and_how_many_O_each_has)": "Ga at 1.93 Å (4 O), Ga at 1.95 Å (4 O)", "Bader_charge_e": -0.76}, {"atom": "O", "its_metals_(and_how_many_O_each_has)": "Zn at 1.97 Å (4 O), Zn at 2.05 Å (4 O)", "Bader_charge_e": -0.65}], "from_the_chosen_site_Å": 3.17, "film's_change": {"furthest_move": "Zn by 1.11 Å", "move_over_0.5_Å": "2 Zn and 1 O", "bonds_broken": "4 Zn–O", "bonds_made": "1 Zn–O"}, "its_own_atoms'_wavenumbers_cm⁻¹": [884, 545, 455, 376, 308, 218], "to_add_for_a_free_energy_eV": {"against": "0.2 bar of O₂"}}, {"charge": "−1", "starting_structures": "15, of which 6 spread the hole over many atoms", "its_anions": [{"atom": "O", "its_metals_(and_how_many_O_each_has)": "Zn at 1.95 Å (4 O), Zn at 1.98 Å (4 O), Zn at 2.07 Å (5 O)", "Bader_charge_e": -1.01, "spin": 0.47}], "atoms_with_at_least_0.1_of_the_hole's_spin": [{"atom": "O", "its_metals_(and_how_many_O_each_has)": "Zn at 1.95 Å (4 O), Zn at 1.98 Å (4 O), Zn at 2.07 Å (5 O)", "Bader_charge_e": -1.01, "spin": 0.47, "is_the_defect's_own_atom": true}, {"atom": "O", "its_metals_(and_how_many_O_each_has)": "Zn at 1.92 Å (4 O), Zn at 1.96 Å (4 O), Zn at 1.96 Å (4 O), Zn at 2.22 Å (5 O)", "Bader_charge_e": -1.12, "spin": 0.29, "from_the_first_Å": 2.33, "is_the_defect's_own_atom": false}], "from_the_chosen_site_Å": 6.02, "film's_change": {"furthest_move": "O by 0.65 Å", "move_over_0.5_Å": "1 O and 1 Zn", "bonds_broken": "2 Zn–O", "bonds_made": "1 In–O"}, "of_which_the_images'_correction_in_r²SCAN_eV": 0.11, "the_hole_as_it_relaxed_in_HSE06_directly,_with_that_method's_lengths_and_spins": {"its_anions": [{"atom": "O", "its_metals_(and_how_many_O_each_has)": "Zn at 1.97 Å (4 O), Zn at 2.05 Å (4 O)", "spin": 0.77}], "atoms_with_at_least_0.1_of_the_hole's_spin": [{"atom": "O", "its_metals_(and_how_many_O_each_has)": "Zn at 1.97 Å (4 O), Zn at 2.05 Å (4 O)", "spin": 0.77, "is_the_defect's_own_atom": true}], "from_the_chosen_site_Å": 5.67, "from_the_other_charges'_forms_Å": {"0": 4.7, "−2": 0.5}, "film's_change": {"furthest_move": "O by 0.61 Å", "move_over_0.5_Å": "1 O and 1 Zn", "bonds_broken": "2 Zn–O", "bonds_made": "1 In–O"}}}, {"charge": "−2", "starting_structures": "39", "it_is": "an oxide ion", "its_anions": [{"atom": "O", "Bader_charge_e": -1.32}], "from_the_chosen_site_Å": 5.95, "film's_change": {"furthest_move": "Ga by 0.84 Å", "move_over_0.5_Å": "1 Ga and 1 Zn", "bonds_broken": "1 Ga–O and 2 Zn–O", "bonds_made": "1 In–O and 1 Zn–O"}, "its_own_atoms'_wavenumbers_cm⁻¹": [581, 484, 342], "highest_filled_Kohn–Sham_level,_where_it's_over_the_valence_edge_and_lies_at_the_defect,_from_the_conduction_edge_eV": {"r²SCAN": -1.07, "HSE06": -2.28, "DD-PBE0": -3.35, "HISS": -3.18, "HSE06, relaxed": -2.31}, "of_which_the_images'_correction_in_r²SCAN_eV": 0.47, "to_add_for_a_free_energy_eV": {"against": "0.2 bar of O₂", "100 °C": 0.4}}], "between_the_charges'_forms_in_r²SCAN_Å": {"0 and −1": 5.3, "0 and −2": 5.1, "−1 and −2": 0.2}, "levels_from_the_conduction_edge_eV": {"(0/−2)": {"HSE06, relaxed": -1.28}, "(0/−1)": {"HSE06, relaxed": -1.11}, "(−1/−2)": {"HSE06, relaxed": -1.45}}, "those_levels_over_the_valence_edge_eV": {"(0/−2)": {"HSE06, relaxed": 1.63}, "(0/−1)": {"HSE06, relaxed": 1.8}, "(−1/−2)": {"HSE06, relaxed": 1.46}}, "correlation_energy_U,_the_second_electron's_level_less_the_first's_eV": {"HSE06, relaxed": -0.34}, "stablest_of_these_charges_at_the_conduction_edge,_before_any_hop": {"r²SCAN": "−2", "HSE06": "−2", "DD-PBE0": "−2", "HISS": "−2", "HSE06, relaxed": "−2"}, "those_methods_agree_on_it": true, "notes": ["At charge −2, this is the form into which it settled while its hops were searched, 0.07 eV under the first search's lowest in r²SCAN.", "At charge −1, relaxing in HSE06 led to another structure, with a move of 0.6 Å, so that has no value.", "At charge −1, the film doesn't go back once the defect is undone, but in r²SCAN stays 0.07 eV over where it began."], "note_on_the_runs": "A run of rough relaxations has up to four, with the time of all and the steps of the longest.", "run_times": ["rough r²SCAN relaxations of a search, in our DFT code, 43 runs (154 to 155 atoms): 108 to 1,245 s each on 4 vCPUs (AMD EPYC, Intel Xeon).", "relaxations with a learned potential, and not DFT, 2 runs (155 atoms): 4 to 5 s each on one shared H100.", "r²SCAN relaxation and single point, in our DFT code, 8 runs (154 to 155 atoms): 132 to 811 s each on 8 vCPUs (AMD EPYC, Intel Xeon).", "single points in HSE06, DD-PBE0, HISS, with the search for lower states, in our DFT code, 4 runs (155 atoms): 47 to 118 s each on one H100.", "HSE06 relaxation and single point, in our DFT code, 6 runs (155 atoms): 25 to 84 s each on one H100.", "r²SCAN force constants by finite differences, in our DFT code, 4 runs (154 to 155 atoms): 227 to 703 s each on 8 vCPUs (AMD EPYC, Intel Xeon).", "the molecule O₂ in each method, in our DFT code (2 atoms): 270 s on 8 vCPUs (AMD EPYC).", "single points in HSE06, DD-PBE0, HISS, with the search for lower states, in our DFT code (155 atoms): 1,330 s on 16 vCPUs (Intel Xeon).", "HSE06 relaxation and single point, in our DFT code (155 atoms): 703 s on 16 vCPUs (Intel Xeon).", "rough r²SCAN relaxations of a search, in our DFT code (154 atoms): 41 s on 8 vCPUs (AMD EPYC).", "r²SCAN relaxation and single point, in our DFT code (154 atoms): 21 s on one H200.", "single points in HSE06, DD-PBE0, HISS, with the search for lower states, in our DFT code (154 atoms): 49 s on one H200.", "HSE06 relaxation and single point, in our DFT code (154 atoms): 24 s on one H200.", "single points in r²SCAN, HSE06, DD-PBE0, HISS, with the search for lower states, in our DFT code (154 atoms): 91 s on one H200.", "single points in HSE06, with the search for lower states, in our DFT code (154 atoms): 38 s on one H200."]}